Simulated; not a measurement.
{"formula": "SrGa2Sb2O7", "space_group": "R32", "property": "Seebeck coefficient against doping and temperature", "of": {"carriers": "holes"}, "method": {"name": "Boltzmann equation at a constant relaxation time, on r²SCAN's bands with spin–orbit coupling", "program": "The DFT code and BoltzTraP2 26.3.1", "known_error": "In our only tests with gaps over 1 eV in r²SCAN, on three oxides and TiCoSb, whose gaps reach 2.2 eV, it fell short of all 14 measured coefficients, typically by a third."}, "notes": ["BoltzTraP2 interpolated the bands from 151 k-points that symmetry leaves distinct, and misses further points near the edges by about 1 meV.", "Each mass is that of one parabolic band with as many holes and the same conductivity or Seebeck coefficient.", "The values without an axis are for grains of all orientations side by side.", "While one sign of carrier conducts, the coefficient depends on how the relaxation time changes with energy, and not on its length. The second set of values has scattering in proportion to the density of states, which in doped crystals missed measurements by more, nearly always falling short, and sometimes had the wrong sign.", "Doping only moves the Fermi level in the static crystal's bands, which is crude at 10²¹ per cm³. Phonon drag and polarons are left out, and whether the crystal can be so doped or so heated isn't calculated.", "The remaining notes are on the crystal's structure and ground state.", "The gap in r²SCAN is typically 20 to 30% too narrow, by our tests."], "caution": "Some of these results are doubtful; see the notes after them.", "values": {"net_doping_per_cm3": [1e+18, 1e+19, 1e+20, 1e+21], "seebeck_coefficient_microvolt_per_K": {"300 K": [660, 463, 282, 146], "600 K": [786, 588, 391, 203], "900 K": [824, 626, 428, 231]}, "seebeck_coefficient_with_scattering_by_density_of_states_microvolt_per_K": {"300 K": [526, 329, 143, 21], "600 K": [676, 478, 283, 120], "900 K": [758, 559, 363, 184]}, "seebeck_coefficient_by_axis_microvolt_per_K": {"a": {"300 K": [684, 487, 306, 158], "600 K": [799, 601, 404, 212], "900 K": [834, 635, 437, 240]}, "c": {"300 K": [642, 445, 263, 133], "600 K": [774, 575, 379, 194], "900 K": [813, 615, 417, 221]}}, "conductivity_over_relaxation_time_1e18_per_ohm_m_s": {"300 K": [0.012, 0.12, 1.1, 8.6], "600 K": [0.0074, 0.073, 0.72, 6.5], "900 K": [0.0057, 0.057, 0.57, 5.3]}, "conductivity_over_relaxation_time_by_axis_1e18_per_ohm_m_s": {"a": {"300 K": [0.0079, 0.079, 0.76, 6.5], "600 K": [0.0055, 0.055, 0.54, 5.0], "900 K": [0.0045, 0.045, 0.45, 4.3]}, "c": {"300 K": [0.021, 0.21, 1.9, 13], "600 K": [0.011, 0.11, 1.1, 9.4], "900 K": [0.0082, 0.081, 0.81, 7.4]}}, "fermi_level_below_the_valence_band_top_eV": {"300 K": [-0.12, -0.06, 0.0, 0.08], "600 K": [-0.34, -0.22, -0.1, 0.03], "900 K": [-0.57, -0.39, -0.21, -0.02]}, "conductivity_mass_in_electron_masses": {"300 K": [2.3, 2.3, 2.5, 3.3], "600 K": [3.8, 3.8, 3.9, 4.4], "900 K": [4.9, 4.9, 5.0, 5.3]}, "seebeck_mass_in_electron_masses": {"300 K": [3.6, 3.7, 4.1, 5.9], "600 K": [4.8, 4.8, 4.9, 4.9], "900 K": [4.3, 4.3, 4.3, 4.2]}, "highest_power_factor_over_relaxation_time_1e10_W_per_m_K2_s": {"300 K": 18, "600 K": 27, "900 K": 28}, "doping_at_that_power_factor_per_cm3": {"300 K": 1e+21, "600 K": 1e+21, "900 K": 1e+21}, "seebeck_coefficient_at_that_power_factor_microvolt_per_K": {"300 K": 146, "600 K": 203, "900 K": 231}, "gap_of_these_bands_eV": 3.61}, "structure": {"cell": {"a": 5.422, "c": 23.914}, "sites": [["Sr", "3a", 0, 0, 0], ["Ga", "6c", 0, 0, 0.4249], ["Sb", "6c", 0, 0, 0.2232], ["O", "3b", 0, 0, 0.5], ["O", "18f", 0.0102, 0.6267, 0.9343]], "relaxed_in": "r²SCAN", "starting_structure": "a calculated one, made by putting other elements into a structure from the Materials Project or the Crystallography Open Database and relaxing it with the learned potential PET-OMat"}, "ground_state": {"method": "r²SCAN", "program": "dft", "energy_above_hull_meV_per_atom": 32, "magnetic_order": "none"}, "notes_on_the_results": {"notes": ["The bands have a gap of 3.61 eV, against a gap of 3.63 eV without spin–orbit coupling.", "Within 0.3 eV of their top, the valence bands have maxima at Γ (one valley) and at the zone-boundary point k = (0.5, 0, 0.5) (3 valleys, 0.07 eV lower). Here k is in the reciprocal axes of the conventional cell. Valleys with a barrier of under 15 meV between them count as one.", "The highest power factor is sought among the dopings of 10¹⁷ to 10²¹ per cm³ that give the coefficient the carriers' own sign, and leave the Fermi level within 0.5 eV of the gap. At 300, 600 and 900 K it is still rising at one of those limits."]}, "run_times": {"this_property": ["r²SCAN+SOC single point with band energies, 3 runs (12 atoms, 49 k-points): from 26 s (bands at 28 k-points) to 61 s (bands at 118 k-points) on 16 vCPUs (Intel Xeon), summing to 1.9 min.", "BoltzTraP2, band interpolation and Boltzmann transport (12 atoms, 16 bands, 151 irreducible k-points): 4 s on 4 vCPUs (AMD EPYC).", "BoltzTraP2, band interpolation and search for valleys (12 atoms, 16 bands, 151 irreducible k-points): 2 s on 4 vCPUs (AMD EPYC).", "Together these used 32 vCPU-minutes."]}}